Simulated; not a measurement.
{"material": "amorphous Al₃₈La₃₂Hf₃₀ oxide", "family": "amorphous high-κ oxides", "design": {"base": "La", "second": "Hf", "second_percent": 30, "third": "Al", "third_percent": 38, "fourth": null, "fourth_percent": 0, "nitrogen": 0}, "nominal_atomic_percent": {"Al": 14.34, "Hf": 11.32, "La": 12.08, "O": 62.26}, "method": "One cell of this glass, which learned potentials quenched from the melt and DFT then relaxed. One cell's values scatter about the glass's. Springs kept the hot anions from pairing. So fast a quench leaves more disorder than a real glass has, and the composition may really crystallise or unmix. VASP then calculated the cells in r²SCAN+rVV10 at one k-point, without spin. A cell counts as relaxed if no force is over 0.15 eV/Å. A learned potential proposes how the ions follow a strain or a field, and directions in which it slides are pinned. That can leave one cell's modulus a fifth too high. The moduli are Voigt's averages, an upper bound. Neighbours are counted within 1.32 times the cation's usual distance to its three nearest anions, and their means are over the cations. The mean bond length averages each kind of bond's median. The formation energy is from the elements' crystals and molecules, whose runs had their own cutoff and k-meshes, with no correction. The electrons' responses are plain r²SCAN's. The spectrum is of independent electrons on a finer mesh, with the empty bands raised by HSE06's shift. Tauc's line is fitted where α is 30,000 to 200,000 per cm, and no gap is given where it ends well below the cells' lowest transitions. The index is at 633 nm, from ε∞ in a finite field, with that spectrum's dispersion.", "check_against_measurements": {"summary": "Against measurements on dense films and bulk glasses of oxides and oxynitrides, this method's mean error, and its root-mean-square error in a change, were: density 1% low and 5% (45 cases); Young's modulus 18% low and 21% (29 cases); index 1% high and 3% (34 cases); dielectric constant κ 3% low and 37% (76 cases); Tauc gap 13% low and 23% (31 cases, and 1 with no value). Over amorphous materials of all sorts, they were 1% high and 2% for 50 bond lengths, and 1% high and 13% for 53 coordination numbers. No formation energy or thermal conductivity was compared.", "properties": {"density": {"bar": "met", "least_change_taken_as_resolved": "12%"}, "Young's modulus": {"bar": "missed, with an error in a change of 21% (23% among films), against a bar of 11% and 64% for predicting no change", "least_change_taken_as_resolved": "26%"}, "refractive index": {"bar": "missed, with an error in a change of 4.1% among films, against a bar of 3.5% and 19% for predicting no change", "least_change_taken_as_resolved": "7%"}, "dielectric constant κ": {"bar": "missed, with an error in a change of 37% (45% among films), against a bar of 15% and 90% for predicting no change", "least_change_taken_as_resolved": "57%"}, "Tauc gap": {"bar": "missed, with an error in a change of 23%, against a bar of 9% and 39% for predicting no change", "least_change_taken_as_resolved": "26%"}, "mean bond length": {"bar": "missed, with an error in a change of 2.7% among films, against a bar of 2% and 22% for predicting no change", "least_change_taken_as_resolved": "4%"}, "mean coordination number": {"bar": "missed, with an error in a change of 13% (15% among films), against a bar of 10% and 69% for predicting no change", "least_change_taken_as_resolved": "17%"}}}, "known_limit": "In the comparison with measurements, five of nine films with much La or Zr had a calculated κ of 1.6 to 1.8 times the measured one, though two of LaLuO₃ had a third too little. So a rise in κ that comes from adding either may not be real.", "atoms_in_the_cell": {"Al": 14, "Hf": 11, "La": 12, "O": 61}, "density_g_per_cm3": 6.127, "youngs_modulus_gpa": 98.856, "mean_coordination": 5.676, "mean_bond_length_angstrom": 2.159, "formation_energy_ev_per_atom": -3.569, "static_dielectric_constant": 15.513, "refractive_index": 1.914, "tauc_gap_ev": 5.736, "bulk_modulus_gpa": 90.852, "shear_modulus_gpa": 37.484, "electronic_dielectric_constant": 3.576, "hse06_gap_between_levels_at_gamma_ev": 5.42, "failures": [], "structure_from_the_learned_potential": {"cubic_cell_side_angstrom": 11.085, "positions_angstrom": {"Al": [[10.703, 2.915, 10.006], [8.306, 4.575, 6.472], [4.707, 5.018, 3.084], [3.981, 4.051, 6.725], [10.408, 8.679, 5.734], [6.111, 9.43, 3.5], [10.366, 6.539, 8.049], [9.152, 1.615, 6.84], [0.32, 6.62, 3.76], [10.146, 3.785, 4.104], [10.075, 1.907, 1.342], [10.937, 5.344, 1.265], [3.697, 0.132, 10.208], [3.932, 0.853, 7.145]], "Hf": [[7.371, 3.822, 3.029], [6.905, 10.0, 6.406], [6.851, 0.246, 0.536], [8.578, 0.693, 3.668], [8.311, 5.389, 10.402], [0.893, 10.878, 0.243], [0.367, 3.867, 7.399], [2.489, 5.058, 9.613], [2.096, 4.426, 4.592], [3.729, 10.426, 1.894], [5.563, 3.933, 0.346]], "La": [[5.98, 7.899, 0.796], [2.678, 7.076, 1.371], [1.831, 8.416, 8.647], [4.793, 1.718, 4.303], [2.149, 3.03, 1.417], [5.566, 6.893, 8.171], [3.284, 9.184, 5.351], [9.595, 8.644, 1.806], [0.928, 0.641, 4.519], [6.537, 2.094, 8.685], [8.695, 9.494, 9.233], [7.675, 7.047, 4.779]], "O": [[2.415, 2.592, 3.719], [10.663, 9.489, 10.882], [0.903, 5.852, 8.422], [3.101, 6.972, 10.08], [2.022, 9.501, 1.361], [8.658, 4.561, 4.645], [9.928, 10.379, 3.262], [4.435, 8.659, 2.709], [6.738, 6.726, 10.197], [4.668, 2.453, 6.731], [8.064, 0.321, 7.305], [2.93, 5.084, 2.788], [9.487, 4.049, 9.48], [8.677, 8.952, 6.074], [3.586, 8.235, 7.367], [2.233, 3.91, 6.627], [8.019, 2.963, 6.95], [0.818, 9.495, 5.269], [10.532, 2.152, 7.797], [3.237, 11.056, 3.691], [9.717, 1.257, 5.225], [10.746, 3.513, 0.741], [9.186, 6.89, 9.25], [5.748, 10.889, 2.391], [4.959, 5.794, 1.391], [4.039, 5.019, 8.173], [2.484, 0.365, 6.353], [9.414, 6.12, 0.874], [4.156, 4.517, 4.989], [5.804, 1.932, 0.081], [3.632, 3.877, 10.806], [7.275, 8.293, 2.757], [10.061, 7.462, 4.422], [2.132, 10.483, 9.742], [7.198, 10.582, 4.406], [10.843, 8.096, 7.384], [6.353, 5.423, 3.659], [7.04, 2.15, 4.014], [7.08, 5.774, 6.726], [0.253, 3.479, 5.306], [5.256, 3.385, 2.479], [9.909, 5.221, 6.941], [7.733, 9.405, 0.316], [7.617, 0.436, 9.837], [0.057, 4.896, 3.129], [6.589, 4.198, 9.718], [4.363, 0.864, 8.821], [7.511, 4.243, 1.088], [9.435, 2.718, 2.923], [4.837, 10.15, 0.015], [10.59, 1.291, 10.689], [1.407, 5.322, 0.362], [5.812, 8.587, 5.117], [2.954, 0.879, 0.598], [0.517, 1.105, 1.924], [1.189, 3.41, 9.306], [1.65, 6.407, 4.82], [6.685, 8.957, 8.093], [5.102, 10.993, 6.202], [8.481, 0.95, 1.538], [0.46, 7.114, 2.091]]}}, "structure_relaxed_by_dft": {"cubic_cell_side_angstrom": 11.054, "positions_angstrom": {"Al": [[10.66, 2.841, 9.868], [8.271, 4.578, 6.46], [4.694, 4.994, 3.078], [3.984, 4.056, 6.697], [10.375, 8.643, 5.717], [6.095, 9.407, 3.496], [10.321, 6.53, 8.047], [9.14, 1.626, 6.841], [0.324, 6.599, 3.746], [10.114, 3.766, 4.104], [10.038, 1.908, 1.319], [10.898, 5.319, 1.253], [3.698, 0.149, 10.186], [3.9, 0.856, 7.122]], "Hf": [[7.359, 3.809, 3.027], [6.881, 9.98, 6.391], [6.831, 0.234, 0.521], [8.563, 0.699, 3.663], [8.287, 5.356, 10.373], [0.894, 10.847, 0.245], [0.374, 3.904, 7.392], [2.498, 5.039, 9.586], [2.081, 4.411, 4.573], [3.717, 10.392, 1.889], [5.554, 3.911, 0.349]], "La": [[5.973, 7.871, 0.798], [2.676, 7.043, 1.367], [1.807, 8.401, 8.655], [4.781, 1.709, 4.3], [2.109, 3.035, 1.39], [5.526, 6.897, 8.158], [3.261, 9.13, 5.324], [9.571, 8.603, 1.784], [0.923, 0.628, 4.485], [6.504, 2.077, 8.648], [8.7, 9.452, 9.185], [7.643, 7.028, 4.766]], "O": [[2.377, 2.584, 3.702], [10.66, 9.435, 10.822], [0.894, 5.839, 8.395], [3.122, 6.959, 10.062], [2.004, 9.461, 1.372], [8.626, 4.552, 4.637], [9.902, 10.339, 3.27], [4.42, 8.626, 2.716], [6.696, 6.674, 10.179], [4.648, 2.449, 6.704], [8.062, 0.317, 7.28], [2.921, 5.053, 2.766], [9.512, 4.092, 9.434], [8.653, 8.929, 6.062], [3.557, 8.219, 7.356], [2.237, 3.937, 6.612], [7.997, 2.962, 6.934], [0.826, 9.437, 5.253], [10.48, 2.18, 7.866], [3.224, 11.023, 3.678], [9.705, 1.291, 5.22], [10.707, 3.497, 0.712], [9.151, 6.894, 9.249], [5.731, 10.858, 2.389], [4.949, 5.769, 1.387], [4.044, 5.003, 8.153], [2.457, 0.373, 6.324], [9.368, 6.104, 0.891], [4.153, 4.498, 4.956], [5.763, 1.908, 0.079], [3.625, 3.862, 10.781], [7.268, 8.279, 2.752], [10.026, 7.42, 4.417], [2.133, 10.472, 9.715], [7.179, 10.559, 4.399], [10.79, 8.1, 7.394], [6.336, 5.418, 3.641], [7.027, 2.14, 4.017], [7.038, 5.769, 6.715], [0.242, 3.487, 5.323], [5.259, 3.371, 2.467], [9.867, 5.238, 6.918], [7.726, 9.374, 0.306], [7.625, 0.457, 9.814], [0.074, 4.861, 3.122], [6.592, 4.155, 9.689], [4.353, 0.866, 8.791], [7.513, 4.216, 1.078], [9.413, 2.706, 2.914], [4.832, 10.125, 0.015], [10.556, 1.262, 10.646], [1.392, 5.312, 0.339], [5.793, 8.561, 5.112], [2.946, 0.874, 0.61], [0.506, 1.094, 1.912], [1.215, 3.395, 9.276], [1.677, 6.414, 4.785], [6.662, 8.944, 8.084], [5.08, 10.972, 6.183], [8.451, 0.95, 1.534], [0.447, 7.074, 2.072]]}}, "run_times": ["melt and quench on the learned potential PET-MAD-S 1.6 (with VASP's single points, to correct its pressure), 6 runs (98 to 101 atoms): 3,887 to 5,449 s each on 4 vCPUs (Intel Xeon).", "r²SCAN+rVV10 relaxation in VASP, 6 runs (98 to 101 atoms): 343 to 942 s each on 16 vCPUs (AMD EPYC, Intel Xeon).", "r²SCAN response to a field in VASP, 4 runs (98 atoms): 1,644 to 2,717 s each on 16 vCPUs (AMD EPYC).", "r²SCAN+rVV10 force constants in VASP, 4 runs (98 atoms): 636 to 1,732 s each on 16 vCPUs (AMD EPYC).", "r²SCAN+rVV10 elastic constants in VASP, 6 runs (98 to 101 atoms): 1,160 to 1,899 s each on 16 vCPUs (AMD EPYC, Intel Xeon).", "HSE06 levels in VASP, 4 runs (98 atoms): 293 to 331 s each on 16 vCPUs (AMD EPYC).", "r²SCAN optical spectrum in VASP, 4 runs (98 atoms): 720 to 1,255 s each on 16 vCPUs (AMD EPYC)."]}